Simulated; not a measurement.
{"material": "SrZrO₃/SrSnO₃ on SrZrO₃(001)", "family": "junctions of perovskite oxides", "design": {"substrate": "SrZrO3", "face": "001", "first": "SrZrO3", "second": "SrSnO3"}, "junction": "SrZrO₃/SrSnO₃ on SrZrO₃(001)", "structure": "perovskite", "substrate": "SrZrO₃", "face": "(001)", "method": {"program": "dft", "version": "0.2.0 for most permittivities and relaxations of superlattices", "settings": "PAW at 520 eV. Each layer is relaxed in r²SCAN as a strained bulk crystal. Its band edges are those of a dielectric-dependent hybrid, which is PBE0 with its share of exact exchange set once to the inverse of the layer's electronic permittivity in r²SCAN. r²SCAN adds the shifts from a finer k-mesh and from spin–orbit coupling. The potentials at the atoms of an r²SCAN superlattice line up the two layers, whose middles are held while the interfaces relax, and the barriers are the mean of its two interfaces'."}, "check_against_measurements": {"summary": "The barrier for holes was compared with five measured junctions (Schafranek et al., 2011; Treske et al., 2015; Baniecki et al., 2017; Kim et al., 2019; Hoffmann et al., 2026), which are too few for a verdict. Two of the five are photoemission values that their authors think 0.3 and 0.4 eV too small, and two more junctions were left out since laboratories disagree. Its mean error was 0.58 eV in a value, more than the measured values' mean size of 0.34 eV, and 0.43 eV in a change between two junctions, which beats predicting no change (0.73 eV) only through one of the five. Two barriers calculated as 1.1 eV were measured as 0.16 and 0.30 eV, and one calculated as −0.54 eV as 0.15 eV. HSE06, which hadn't been chosen beforehand, did better on the same five, with 0.37 eV in a value and 0.16 eV in a change. The barrier for electrons did worse than predicting no change, with a mean error of 1.2 eV on six junctions, whose values were derived from valence offsets and gaps, or from tunnelling fits that their authors call underestimates (Kim et al., 2017 and 2019; Cho et al., 2021). Alloys and the gaps are unchecked.", "properties": {"barrier for holes": {"bar": "missed, with too few cases, an error in a change of 0.43 eV, against a bar of 0.35 and 0.73 for predicting no change, and an error in a value of 0.58 eV, against a bar of 0.17", "least_change_taken_as_resolved": "0.75 eV"}}, "failed": {"barrier for electrons": "an error in a change of 0.83 eV, against a bar of 0.13 and 0.27 for predicting no change"}}, "warnings": "An alloy is one small ordered cell, the interfaces are undoped, and the atoms don't vibrate. Whether a layer could be grown, or would relax its strain, separate or take another structure, is untested. Each bulk layer keeps a centre of inversion, so a ferroelectric is calculated unpolarised. The superlattice's free planes can polarise. In five junctions with a titanate, barring their moves in the plane changed the r²SCAN line-up by up to 0.05 eV. Relaxed in the DFT code's r²SCAN, eleven alloys' lattice constants lay from 0.1% below to 0.8% above the interpolated ones, so an alloy's strains can be out by that much. Two B cations in equal amounts are in rock-salt order, whose gap may be far from a random alloy's. The layers share an AO plane at one interface and a BO₂ plane at the other, and the barriers are the mean of the two. Those planes leave no charge even where the cations' valences differ, so any electron gas is left out.", "definitions": "The barrier for electrons is the second layer's conduction edge less the first's, and that for holes is the first's valence edge less the second's. Of the four methods, the last is the result, and the only one that the check against measurements speaks of. The substrate only sets the lattice in the plane. Strain is positive under tension, against a lattice that in an alloy is interpolated linearly between calculated ones.", "barriers_from_the_first_layer_into_the_second_eV": {"r²SCAN": {"electrons": -1.776, "holes": -0.084}, "HSE06": {"electrons": -1.982, "holes": -0.004}, "dielectric-dependent hybrid": {"electrons": -1.982, "holes": 0.068}, "that hybrid with spin–orbit coupling": {"electrons": -1.972, "holes": 0.069}}, "calculated_alignment": "between straddling and staggered, as one barrier is under 0.1 eV", "layers": [{"material": "SrZrO₃", "is_an_ordered_model_of_an_alloy": false, "strains_along_the_cell_vectors_in_the_plane_percent": [0.0, 0.0], "principal_strains_in_the_plane_percent": [0.0, 0.0], "strain_along_the_growth_percent": -0.1, "mean_bonds_A": {"Zr–O": 2.1}, "mean_B_O_B_angles_degrees": {"in the plane": 156.2, "across the plane": 155.5}, "electronic_permittivity_r2scan": 4.25, "share_of_exact_exchange": 0.236, "orbitals_of_the_edges_r2scan": {"valence": {"O 2p": 0.979, "Sr 5s": 0.009}, "conduction": {"O 2p": 0.024, "Zr 4d": 0.976}}, "gap_eV": {"r²SCAN": 4.283, "HSE06": 5.302, "dielectric-dependent hybrid": 5.932, "that hybrid with spin–orbit coupling": 5.925}, "structure_before_relaxing_A": {"symbols": ["O", "O", "O", "O", "O", "O", "O", "O", "O", "O", "O", "O", "Zr", "Zr", "Zr", "Zr", "Sr", "Sr", "Sr", "Sr"], "cell": [[5.812, 0.0, 0.0], [0.0, 5.812, 0.0], [0.0, 0.0, 8.22]], "positions": [[1.3077, 1.5983, -0.205485], [4.2137, 1.3077, 0.205485], [1.5983, 4.5043, -0.205485], [4.5043, 4.2137, 0.205485], [0.290621, 0.0, 2.055], [2.615379, 2.906, 2.055], [1.3077, 1.5983, 4.315485], [4.2137, 1.3077, 3.904515], [1.5983, 4.5043, 4.315485], [4.5043, 4.2137, 3.904515], [-0.290621, 0.0, 6.165], [3.196621, 2.906, 6.165], [0.0, 0.0, 0.0], [2.906, 2.906, 0.0], [0.0, 0.0, 4.11], [2.906, 2.906, 4.11], [2.906, 0.0, 2.055], [0.0, 2.906, 2.055], [2.906, 0.0, 6.165], [0.0, 2.906, 6.165]]}, "structure_after_relaxing_A": {"symbols": ["O", "O", "O", "O", "O", "O", "O", "O", "O", "O", "O", "O", "Zr", "Zr", "Zr", "Zr", "Sr", "Sr", "Sr", "Sr"], "cell": [[5.812, 0.0, 0.0], [0.0, 5.812, 0.0], [0.0, 0.0, 8.211578]], "positions": [[1.249176, 1.657868, 7.889033], [4.155176, 1.248132, 0.322545], [1.656824, 4.563868, 7.889033], [4.562824, 4.154132, 0.322545], [0.433001, 0.10454, 2.052894], [2.472999, 3.01054, 2.052894], [1.249176, 1.657868, 4.428333], [4.155176, 1.248132, 3.783244], [1.656824, 4.563868, 4.428333], [4.562824, 4.154132, 3.783244], [5.378999, -0.10454, 6.158683], [3.339001, 2.80146, 6.158683], [0.0, 0.0, 0.0], [2.906, 2.906, 0.0], [0.0, 0.0, 4.105789], [2.906, 2.906, 4.105789], [2.941757, -0.168638, 2.052894], [-0.035757, 2.737362, 2.052894], [2.870243, 0.168638, 6.158683], [0.035757, 3.074638, 6.158683]]}}, {"material": "SrSnO₃", "is_an_ordered_model_of_an_alloy": false, "strains_along_the_cell_vectors_in_the_plane_percent": [1.56, 1.56], "principal_strains_in_the_plane_percent": [1.56, 1.56], "strain_along_the_growth_percent": -1.18, "mean_bonds_A": {"Sn–O": 2.073}, "mean_B_O_B_angles_degrees": {"in the plane": 159.6, "across the plane": 155.9}, "electronic_permittivity_r2scan": 4.04, "share_of_exact_exchange": 0.248, "orbitals_of_the_edges_r2scan": {"valence": {"O 2p": 0.992, "Sr 4p": 0.005}, "conduction": {"O 2s": 0.227, "O 2p": 0.225, "Sn 5s": 0.45, "Sr 4s": 0.007, "Sr 5s": 0.091}}, "gap_eV": {"r²SCAN": 2.423, "HSE06": 3.317, "dielectric-dependent hybrid": 4.018, "that hybrid with spin–orbit coupling": 4.023}, "structure_before_relaxing_A": {"symbols": ["O", "O", "O", "O", "O", "O", "O", "O", "O", "O", "O", "O", "Sn", "Sn", "Sn", "Sn", "Sr", "Sr", "Sr", "Sr"], "cell": [[5.812, 0.0, 0.0], [0.0, 5.812, 0.0], [0.0, 0.0, 8.019404]], "positions": [[1.3077, 1.5983, -0.200474], [4.2137, 1.3077, 0.200474], [1.5983, 4.5043, -0.200474], [4.5043, 4.2137, 0.200474], [0.290616, 0.0, 2.004851], [2.615384, 2.906, 2.004851], [1.3077, 1.5983, 4.210176], [4.2137, 1.3077, 3.809228], [1.5983, 4.5043, 4.210176], [4.5043, 4.2137, 3.809228], [-0.290616, 0.0, 6.014553], [3.196616, 2.906, 6.014553], [0.0, 0.0, 0.0], [2.906, 2.906, 0.0], [0.0, 0.0, 4.009702], [2.906, 2.906, 4.009702], [2.906, 0.0, 2.004851], [0.0, 2.906, 2.004851], [2.906, 0.0, 6.014553], [0.0, 2.906, 6.014553]]}, "structure_after_relaxing_A": {"symbols": ["O", "O", "O", "O", "O", "O", "O", "O", "O", "O", "O", "O", "Sn", "Sn", "Sn", "Sn", "Sr", "Sr", "Sr", "Sr"], "cell": [[5.812, 0.0, 0.0], [0.0, 5.812, 0.0], [0.0, 0.0, 7.99809]], "positions": [[1.29488, 1.608841, 7.702112], [4.20088, 1.297159, 0.295978], [1.61112, 4.514841, 7.702112], [4.51712, 4.203159, 0.295978], [0.417482, 0.08828, 1.999523], [2.488518, 2.99428, 1.999523], [1.29488, 1.608841, 4.295023], [4.20088, 1.297159, 3.703067], [1.61112, 4.514841, 4.295023], [4.51712, 4.203159, 3.703067], [5.394518, -0.08828, 5.998568], [3.323482, 2.81772, 5.998568], [-0.0, 0.0, 0.0], [2.906, 2.906, 0.0], [0.0, 0.0, 3.999045], [2.906, 2.906, 3.999045], [2.937831, -0.149068, 1.999523], [-0.031831, 2.756932, 1.999523], [2.874169, 0.149068, 5.998568], [0.031831, 3.055068, 5.998568]]}}], "superlattice": {"thicknesses_A": {"SrSnO₃": 22.0, "SrZrO₃": 26.7}, "atoms_held": [1, 3, 6, 8, 11, 14, 17, 20, 23, 26, 29, 31, 34, 36, 39, 42, 45, 48, 51, 53, 56, 59, 63, 66, 70, 73, 76, 79, 82, 85, 89, 92, 95, 98, 102, 105, 108, 111, 115, 118], "structure_before_relaxing_A": {"symbols": ["O", "O", "O", "O", "O", "O", "O", "O", "O", "O", "O", "O", "O", "O", "O", "O", "O", "O", "O", "O", "O", "O", "O", "O", "O", "O", "O", "O", "O", "O", "O", "O", "O", "Sn", "Sn", "Sn", "Sn", "Sn", "Sn", "Sn", "Sn", "Sn", "Sn", "Sn", "Sr", "Sr", "Sr", "Sr", "Sr", "Sr", "Sr", "Sr", "Sr", "Sr", "Sr", "O", "O", "O", "O", "O", "O", "O", "O", "O", "O", "O", "O", "O", "O", "O", "O", "O", "O", "O", "O", "O", "O", "O", "O", "O", "O", "O", "O", "O", "O", "O", "O", "O", "O", "O", "O", "O", "O", "O", "Zr", "Zr", "Zr", "Zr", "Zr", "Zr", "Zr", "Zr", "Zr", "Zr", "Zr", "Zr", "Zr", "Sr", "Sr", "Sr", "Sr", "Sr", "Sr", "Sr", "Sr", "Sr", "Sr", "Sr", "Sr", "Sr"], "cell": [[5.812, 0.0, 0.0], [0.0, 5.812, 0.0], [0.0, 0.0, 48.682376]], "positions": [[1.29488, 1.608841, 48.386398], [1.29488, 1.608841, 7.702112], [1.29488, 1.608841, 15.700202], [4.20088, 1.297159, 8.294068], [4.20088, 1.297159, 16.292158], [1.61112, 4.514841, 48.386398], [1.61112, 4.514841, 7.702112], [1.61112, 4.514841, 15.700202], [4.51712, 4.203159, 8.294068], [4.51712, 4.203159, 16.292158], [0.417482, 0.08828, 1.999523], [0.417482, 0.08828, 9.997613], [0.417482, 0.08828, 17.995703], [2.488518, 2.99428, 1.999523], [2.488518, 2.99428, 9.997613], [2.488518, 2.99428, 17.995703], [1.29488, 1.608841, 4.295023], [1.29488, 1.608841, 12.293113], [1.29488, 1.608841, 20.291203], [4.20088, 1.297159, 3.703067], [4.20088, 1.297159, 11.701157], [4.20088, 1.297159, 19.699247], [1.61112, 4.514841, 4.295023], [1.61112, 4.514841, 12.293113], [1.61112, 4.514841, 20.291203], [4.51712, 4.203159, 3.703067], [4.51712, 4.203159, 11.701157], [4.51712, 4.203159, 19.699247], [5.394518, 5.72372, 5.998568], [5.394518, 5.72372, 13.996658], [3.323482, 2.81772, 5.998568], [3.323482, 2.81772, 13.996658], [3.323482, 2.81772, 21.994748], [0.0, 0.0, -0.0], [0.0, 0.0, 7.99809], [0.0, 0.0, 15.99618], [2.906, 2.906, 7.99809], [2.906, 2.906, 15.99618], [0.0, 0.0, 3.999045], [0.0, 0.0, 11.997135], [0.0, 0.0, 19.995225], [2.906, 2.906, 3.999045], [2.906, 2.906, 11.997135], [2.906, 2.906, 19.995225], [2.937831, 5.662932, 1.999523], [2.937831, 5.662932, 9.997613], [2.937831, 5.662932, 17.995703], [5.780169, 2.756932, 1.999523], [5.780169, 2.756932, 9.997613], [5.780169, 2.756932, 17.995703], [2.874169, 0.149068, 5.998568], [2.874169, 0.149068, 13.996658], [0.031831, 3.055068, 5.998568], [0.031831, 3.055068, 13.996658], [0.031831, 3.055068, 21.994748], [1.249176, 1.657868, 23.725097], [1.249176, 1.657868, 31.936675], [1.249176, 1.657868, 40.148253], [4.155176, 1.248132, 24.370187], [4.155176, 1.248132, 32.581765], [4.155176, 1.248132, 40.793343], [4.155176, 1.248132, 0.322545], [1.656824, 4.563868, 23.725097], [1.656824, 4.563868, 31.936675], [1.656824, 4.563868, 40.148253], [4.562824, 4.154132, 24.370187], [4.562824, 4.154132, 32.581765], [4.562824, 4.154132, 40.793343], [4.562824, 4.154132, 0.322545], [0.433001, 0.10454, 26.100536], [0.433001, 0.10454, 34.312114], [0.433001, 0.10454, 42.523692], [2.472999, 3.01054, 26.100536], [2.472999, 3.01054, 34.312114], [2.472999, 3.01054, 42.523692], [1.249176, 1.657868, 28.475975], [1.249176, 1.657868, 36.687553], [1.249176, 1.657868, 44.899131], [4.155176, 1.248132, 27.830886], [4.155176, 1.248132, 36.042464], [4.155176, 1.248132, 44.254042], [1.656824, 4.563868, 28.475975], [1.656824, 4.563868, 36.687553], [1.656824, 4.563868, 44.899131], [4.562824, 4.154132, 27.830886], [4.562824, 4.154132, 36.042464], [4.562824, 4.154132, 44.254042], [5.378999, 5.70746, 21.994747], [5.378999, 5.70746, 30.206325], [5.378999, 5.70746, 38.417903], [5.378999, 5.70746, 46.629481], [3.339001, 2.80146, 30.206325], [3.339001, 2.80146, 38.417903], [3.339001, 2.80146, 46.629481], [0.0, 0.0, 24.047642], [0.0, 0.0, 32.25922], [0.0, 0.0, 40.470798], [2.906, 2.906, 24.047642], [2.906, 2.906, 32.25922], [2.906, 2.906, 40.470798], [2.906, 2.906, 0.0], [0.0, 0.0, 28.153431], [0.0, 0.0, 36.365009], [0.0, 0.0, 44.576587], [2.906, 2.906, 28.153431], [2.906, 2.906, 36.365009], [2.906, 2.906, 44.576587], [2.941757, 5.643362, 26.100536], [2.941757, 5.643362, 34.312114], [2.941757, 5.643362, 42.523692], [5.776243, 2.737362, 26.100536], [5.776243, 2.737362, 34.312114], [5.776243, 2.737362, 42.523692], [2.870243, 0.168638, 21.994747], [2.870243, 0.168638, 30.206325], [2.870243, 0.168638, 38.417903], [2.870243, 0.168638, 46.629481], [0.035757, 3.074638, 30.206325], [0.035757, 3.074638, 38.417903], [0.035757, 3.074638, 46.629481]]}, "structure_after_relaxing_A": {"symbols": ["O", "O", "O", "O", "O", "O", "O", "O", "O", "O", "O", "O", "O", "O", "O", "O", "O", "O", "O", "O", "O", "O", "O", "O", "O", "O", "O", "O", "O", "O", "O", "O", "O", "Sn", "Sn", "Sn", "Sn", "Sn", "Sn", "Sn", "Sn", "Sn", "Sn", "Sn", "Sr", "Sr", "Sr", "Sr", "Sr", "Sr", "Sr", "Sr", "Sr", "Sr", "Sr", "O", "O", "O", "O", "O", "O", "O", "O", "O", "O", "O", "O", "O", "O", "O", "O", "O", "O", "O", "O", "O", "O", "O", "O", "O", "O", "O", "O", "O", "O", "O", "O", "O", "O", "O", "O", "O", "O", "O", "Zr", "Zr", "Zr", "Zr", "Zr", "Zr", "Zr", "Zr", "Zr", "Zr", "Zr", "Zr", "Zr", "Sr", "Sr", "Sr", "Sr", "Sr", "Sr", "Sr", "Sr", "Sr", "Sr", "Sr", "Sr", "Sr"], "cell": [[5.812, 0.0, 0.0], [0.0, 5.812, 0.0], [0.0, 0.0, 48.682376]], "positions": [[1.283076, 1.591389, 48.360285], [1.29488, 1.608841, 7.702112], [1.29409, 1.607751, 15.699867], [4.20088, 1.297159, 8.294068], [4.199583, 1.294095, 16.291432], [1.597866, 4.51447, 48.358767], [1.61112, 4.514841, 7.702112], [1.611584, 4.513766, 15.699634], [4.51712, 4.203159, 8.294068], [4.51796, 4.200126, 16.291562], [0.426452, 0.082534, 1.992053], [0.417482, 0.08828, 9.997613], [0.41969, 0.086532, 17.996192], [2.515217, 2.976767, 2.014643], [2.488518, 2.99428, 9.997613], [2.48536, 2.992313, 17.996136], [1.295156, 1.608129, 4.2993], [1.29488, 1.608841, 12.293113], [1.29638, 1.601335, 20.299843], [4.208108, 1.300317, 3.701948], [4.20088, 1.297159, 11.701157], [4.197716, 1.288754, 19.69314], [1.613323, 4.518947, 4.299785], [1.61112, 4.514841, 12.293113], [1.607888, 4.5072, 20.299614], [4.518626, 4.205267, 3.696871], [4.51712, 4.203159, 11.701157], [4.518682, 4.19501, 19.692747], [5.393572, 5.720939, 5.997744], [5.394518, 5.72372, 13.996658], [3.326462, 2.817858, 6.000407], [3.323482, 2.81772, 13.996658], [3.306206, 2.819029, 21.994456], [-0.006503, -0.006969, -0.029632], [0.0, 0.0, 7.99809], [0.000227, -0.001955, 15.996531], [2.906, 2.906, 7.99809], [2.905396, 2.904086, 15.996512], [0.005618, -0.000252, 3.995215], [0.0, 0.0, 11.997135], [-0.005851, -0.005254, 19.994995], [2.904996, 2.907805, 4.006774], [2.906, 2.906, 11.997135], [2.910733, 2.90065, 19.994965], [2.946102, 5.670965, 2.01507], [2.937831, 5.662932, 9.997613], [2.937509, 5.658568, 17.992477], [5.787315, 2.754288, 2.008747], [5.780169, 2.756932, 9.997613], [5.779804, 2.752398, 17.992677], [2.875651, 0.148621, 6.002187], [2.874169, 0.149068, 13.996658], [0.0329, 3.055397, 5.999823], [0.031831, 3.055068, 13.996658], [0.032103, 3.058047, 21.978117], [1.236138, 1.671672, 23.750751], [1.249176, 1.657868, 31.936675], [1.248474, 1.655762, 40.148727], [4.149365, 1.245566, 24.356092], [4.155176, 1.248132, 32.581765], [4.154233, 1.245238, 40.79231], [4.204386, 1.268871, 0.267109], [1.667496, 4.577491, 23.75057], [1.656824, 4.563868, 31.936675], [1.656921, 4.562975, 40.148045], [4.566289, 4.151914, 24.356213], [4.562824, 4.154132, 32.581765], [4.563638, 4.151079, 40.792414], [4.5348, 4.192147, 0.261651], [0.42487, 0.103169, 26.099464], [0.433001, 0.10454, 34.312114], [0.427977, 0.100003, 42.527858], [2.479601, 3.009155, 26.09964], [2.472999, 3.01054, 34.312114], [2.473751, 3.00685, 42.519444], [1.248759, 1.657327, 28.473602], [1.249176, 1.657868, 36.687553], [1.24065, 1.659784, 44.889667], [4.153495, 1.246721, 27.831775], [4.155176, 1.248132, 36.042464], [4.14924, 1.238255, 44.259961], [1.656106, 4.563314, 28.474093], [1.656824, 4.563868, 36.687553], [1.661221, 4.564193, 44.888885], [4.56338, 4.152727, 27.831783], [4.562824, 4.154132, 36.042464], [4.564342, 4.146981, 44.264708], [5.409182, 5.724198, 21.994291], [5.37892, 5.707376, 30.206159], [5.378999, 5.70746, 38.417903], [5.395036, 5.71468, 46.635861], [3.338473, 2.801217, 30.206098], [3.339001, 2.80146, 38.417903], [3.319268, 2.80287, 46.618734], [0.00575, -0.000621, 24.051303], [0.0, 0.0, 32.25922], [-0.000635, -0.002143, 40.471471], [2.898805, 2.90525, 24.05144], [2.906, 2.906, 32.25922], [2.906184, 2.903885, 40.469071], [2.910485, 2.900767, -0.027976], [-0.002017, -0.000119, 28.153873], [0.0, 0.0, 36.365009], [0.001, -0.005496, 44.580277], [2.906926, 2.905978, 28.153872], [2.906, 2.906, 36.365009], [2.899702, 2.898945, 44.569772], [2.939432, 5.644717, 26.093658], [2.941757, 5.643362, 34.312114], [2.93964, 5.639567, 42.525413], [5.777084, 2.738352, 26.093712], [5.776243, 2.737362, 34.312114], [5.775414, 2.733733, 42.527086], [2.87356, 0.15091, 21.977977], [2.869724, 0.168247, 30.204896], [2.870243, 0.168638, 38.417903], [2.867669, 0.148268, 46.640586], [0.035699, 3.074192, 30.205059], [0.035757, 3.074638, 38.417903], [0.0254, 3.058224, 46.644216]]}}, "run_times": ["r²SCAN relaxation of a strained layer in the DFT code, 4 runs (20 atoms): 29 to 74 s each on 16 vCPUs (AMD EPYC).", "r²SCAN bands and permittivity of a strained layer in the DFT code, 2 runs (20 atoms): 98 to 128 s each on 16 vCPUs (Intel Xeon).", "r²SCAN, HSE06, dielectric-dependent hybrid and spin–orbit levels of a strained layer in the DFT code, 2 runs (20 atoms): 128 to 235 s each on 16 vCPUs (AMD EPYC, Intel Xeon).", "r²SCAN relaxation of the superlattice (120 atoms): 171 s on 16 vCPUs (AMD EPYC)."]}